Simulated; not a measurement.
{"formula": "Nd2MgGe2", "space_group": "P4/mbm", "property": "electric field gradients and quadrupole couplings", "method": {"name": "r²SCAN", "program": "our DFT code", "known_error": "In our tests on 74 crystals, 83 quadrupole couplings of various elements lay typically 10% from the measured ones, and within 25% four times in five, though small ones can be far off."}, "notes": ["The gradients are for atoms at rest. Vzz is the tensor's principal value of largest size. A coupling is the size of eQVzz/h, for the isotope's tabulated quadrupole moment Q (Stone, IAEA, INDC(NDS)-0833, 2021).", "In our tests on five metals of lanthanides with 4f in the core, each relaxed in both codes, our DFT code's and VASP's gradients at atoms other than the lanthanide and Pt differed by up to a quarter, and small ones and their asymmetries by more.", "Any hyperfine field from the 4f moments of Nd is left out.", "The remaining notes are on the crystal's structure and ground state.", "Nd is calculated as trivalent, with its 4f electrons held in the core, so their moment and levels are left out. Its PAW file is pslibrary's, regenerated with an added f projector that was set by agreement with VASP."], "caution": "Some of these results are doubtful; see the notes after them.", "structure": {"cell": {"a": 7.465, "c": 4.392}, "sites": [["Nd", "4g", 0.179, 0.679, 0], ["Mg", "2b", 0, 0, 0.5], ["Ge", "4h", 0.3802, 0.8802, 0.5]], "relaxed_in": "r²SCAN", "starting_structure": "a calculated one from the Materials Project"}, "values": {"sites": {"Nd": {"Vzz_1e21_V_per_m2": null}, "Mg": {"Vzz_1e21_V_per_m2": -0.36, "asymmetry": 0.0, "Vzz_axis": "along c", "isotope": "25Mg", "quadrupole_coupling_size_MHz": 1.73, "highest_NQR_line_MHz": 0.519}, "Ge": {"Vzz_1e21_V_per_m2": -8.93, "asymmetry": 0.98, "isotope": "73Ge", "quadrupole_coupling_size_MHz": 42.3, "highest_NQR_line_MHz": 6.48}}}, "ground_state": {"method": "r²SCAN", "program": "our DFT code", "energy_above_hull_meV_per_atom": 0, "magnetic_order_without_4f_moments": "none"}, "notes_on_the_results": {"notes": ["In 10²¹ V/m², Vzz comes out as +6.69 (asymmetry 0.71) at Nd. That isn't given as a value, since the 4f electrons are frozen as a round shell, which leaves out their own gradient.", "At Ge, a coarser mesh of k-points may change the gradient by up to a quarter, or by 0.04 × 10²¹ V/m² where it is small.", "Where the asymmetry is near 1, Vzz's sign and axis say little."]}, "run_times": {"this_property": ["Our DFT code, r²SCAN single point with electric field gradients (10 atoms, 1,620 k-points): 15 s on 16 vCPUs (AMD EPYC).", "Our DFT code, r²SCAN single point with electric field gradients (10 atoms, 720 k-points): 23 s on 4 vCPUs (AMD EPYC).", "Together these used 5.5 vCPU-minutes."]}}